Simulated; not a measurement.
{"property": "XPS core-level shifts at a defect", "host": "diamond", "formula": "C", "space_group": "Fd-3m", "defect": "an interstitial C next to an interstitial H", "symbol": "C_i–H_i(+1)", "charge": 1, "series": ["Core-level shifts of the host's atoms around an interstitial guest next to an interstitial C in diamond"], "method": "Every value is calculated by DFT, and not measured, in the plane-wave PAW program VASP 6.6.1. The cell has 216 sites, on a lattice from r²SCAN in our DFT code, with one mean-value k-point, a cutoff of 410 eV and the PAW files C and H. The start is the lowest state of this charge in an earlier search of many sites, shapes and spins, in r²SCAN and HSE06. Its relaxation is in the meta-GGA r²SCAN, as a closed shell. That state's bonds, charges and core levels are used to choose at most three atoms, within 5.5 Å of the defect. On that structure, r²SCAN, the screened hybrid HSE06 and the GGA PBEsol give each one's binding energy as the difference of two total energies (ΔSCF), without and with a whole core hole. Its electron leaves the cell, the valence electrons relax, and the atoms and the other core electrons are held. The hole has no spin, and there is no spin–orbit coupling. Such an energy holds a constant of the PAW file, so only its shift is given, from a reference in the same supercell. Our own code aligns each cell with the perfect one by its far atoms' core levels, and takes out the potential of a charged defect's images, as Kumagai and Oba's point charges (Phys. Rev. B 89, 195205) in the crystal's calculated static permittivity. The warm-ups start from neutral atoms' density, which in a charged cell draws a harmless warning from VASP's mixer (BRMIX).", "definitions": "A positive shift is to a higher binding energy. It's that between two peaks of one sample, with one Fermi level, in the limit of few defects. A defect that moves the Fermi level also moves all the peaks together, which isn't counted. A charged defect's own potential is counted, with no screening by free carriers or by a nearby defect of the other sign. The initial-state part is from the Kohn–Sham core level in the ground state, and the screening part is the rest, which is negative where the electrons screen the hole better than at the reference. The final state is the one that an SCF with a closed shell reached, and there are no satellites, widths or intensities. Few atoms lie beside a dilute defect, so a shift doesn't show that its peak could be seen. A small v is a vacancy.", "lab_check": "This method missed its lab check, whose mark was a mean miss of 25%. On 36 shifts of a host's atom with one or two known bonds changed, r²SCAN's mean miss was 0.63 eV, or 56% of the measured shifts' mean size (59% in HSE06 and 52% in PBEsol). Of the 34 that were measured at 0.3 eV or more, it gave 33 the right sign and 1 almost no shift, but it gave the smaller shift of Si–H in silicon the wrong sign. All are lines of O, C, Si, Ge or As, so no metal's line was checked, and none was measured at a lone defect in a bulk crystal. They are of the same bond at a surface, at an interface or in a film, where its strain, screening and charge differ. Our shift was too large in 13 of the 14 where our defect was charged (mostly O–H), and too small in 15 of the 22 where it was neutral. On 6 shifts between two forms of a guest, mostly in heavily doped or implanted samples, r²SCAN's mean miss was 2.55 eV (89%), with every sign right. Most of that miss is from two shifts in SiO₂ between forms of opposite charge, which it made about 2.5 times too large.", "known_error": "In our tests in r²SCAN, a cell about twice as large moved 35 shifts at 16 charged defects by a mean 0.02 eV (1.5% of their mean size) and at most 0.08, and 12 shifts at 6 neutral ones by a mean 0.04 eV (6%) and at most 0.15, at a deep defect in silicon. A cutoff of 600 eV with harder PAW files for the light elements moved 20 shifts by a mean 0.01 eV (0.7%). Like atoms' core levels in the perfect cells differ by up to 0.04 eV, and mostly by under 0.01, so a shift of under 0.1 eV means little. Searching 61 defects again, with three times the random moves, found a lower state at 7 of their 183 stable charges (4%).", "notes": ["H has no core level.", "With one k-point, atoms that should be alike beside a deep defect in silicon can differ in their places and shifts, and the most shifted of them is the one given. This host has shown the same error."], "lines": [{"line": "C 1s", "atom": "C1", "which": "part of the defect itself, on no site of C's own or sharing one", "neighbours_in_r²SCAN": "1 H at 1.01 Å and 3 C at 1.30 to 1.45 Å", "against": "the line of C in the perfect crystal", "shift_eV": {"r²SCAN": -0.78, "HSE06": -0.78, "PBEsol": -0.85}, "agreement_between_methods": "The three methods agree on the sign. They span 0.07 eV, or 9% of their mean size.", "parts_in_r²SCAN_eV": {"initial_state": -0.99, "screening": 0.21}, "alignment_and_images_included_in_r²SCAN_eV": 0.7, "reference_sites_in_r²SCAN": [{"neighbours": "4 C at 1.54 Å"}]}, {"line": "C 1s", "atom": "C3", "which": "of the C at and around the defect, the one with the largest initial-state shift, which is bonded to the defect's own C", "neighbours_in_r²SCAN": "3 C at 1.30 to 1.42 Å", "against": "the line of C in the perfect crystal", "no_value": {"r²SCAN": "With the core hole, holes spilt into the valence band."}}], "structure_in_r²SCAN": {"shape": "One H lies between the sites, with 1 C at 1.01 Å. One C lies 0.69 Å from a 4-fold site of C, with 1 H at 1.01 Å and 3 C at 1.30 to 1.45 Å. Those two atoms are 1.01 Å apart. Of the host's other atoms, these have drawn apart: C–C from 1.54 to 2.20 Å and C–C from 1.54 to 2.20 Å.", "largest_force_eV_per_Å": 0.02, "triplet_above_the_closed_shell_at_this_structure_and_k_point_eV": 1.27, "nearest_and_most_shifted_atoms": {"columns": "atom, x, y and z (Å from the defect's middle), and initial-state shift (eV; C 1s) from its own site in the perfect crystal, or for one of the defect's own atoms from its reference", "rows": ["C1 -0.356 -0.038 0.357 -0.99", "H2 0.357 0.038 -0.357 –", "C3 -0.478 -1.329 0.477 +1.59", "C4 0.452 0.400 1.479 +0.91", "C5 -1.479 0.400 -0.453 +0.92", "C6 1.293 -0.753 -1.294 +1.28", "C7 1.363 1.183 0.526 +0.87", "C8 -0.526 1.183 -1.363 +0.88", "C9 2.195 0.188 -0.381 +0.98", "C10 0.381 0.188 -2.195 +0.98", "C11 0.453 -1.851 -0.454 +1.08", "C12 0.412 2.033 -0.412 +0.75", "C13 -1.416 -1.768 1.415 +1.16", "C14 -0.489 1.163 2.331 +0.61", "C15 -2.331 1.162 0.489 +0.61", "C16 -1.395 2.016 1.394 +0.65", "C17 1.276 -0.688 2.262 +1.08", "C18 -2.262 -0.688 -1.277 +1.09", "C19 -2.243 -0.708 2.243 +1.10", "C20 -0.475 -2.571 2.313 +1.06"]}, "primitive_cell_Å": ["0.0000 1.7799 -1.7799", "-1.7799 -1.7799 0.0000", "0.0000 1.7799 1.7799"], "supercell_matrix": [[-3, 0, 3], [-3, 0, -3], [-3, -6, -3]], "nearest_image_Å": 10.7}, "run_times": ["r²SCAN relaxation in VASP, with core levels and a triplet's single point (218 atoms): 398 s on 16 vCPUs (AMD EPYC).", "r²SCAN relaxation of the perfect cell in VASP, with core levels and Bader charges (216 atoms): 156 s on 16 vCPUs (AMD EPYC).", "r²SCAN single point in VASP, and its Bader charges in critic2 (216 atoms): 141 s on 16 vCPUs (AMD EPYC).", "r²SCAN single points without a core hole and with each, in VASP, from a semilocal warm-up, 2 runs (216 to 218 atoms): 201 to 309 s each on 16 vCPUs (AMD EPYC, Intel Xeon).", "HSE06 single point without a core hole, in VASP, from a semilocal warm-up, 2 runs (216 to 218 atoms): 385 to 505 s each on 16 vCPUs (AMD EPYC).", "HSE06 single point with a core hole, in VASP, from a semilocal warm-up, 2 runs (216 to 218 atoms): 319 to 472 s each on 16 vCPUs (AMD EPYC).", "PBEsol single points without a core hole and with each, in VASP, from a semilocal warm-up, 2 runs (216 to 218 atoms): 149 to 156 s each on 16 vCPUs (AMD EPYC).", "PBEsol single point without a core hole, in VASP, from a semilocal warm-up (216 atoms): 80 s on 16 vCPUs (AMD EPYC)."]}